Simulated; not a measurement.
{"formula": "Li4CrMoO6", "space_group": "C2", "property": "magnetic ground state among collinear orders", "method": {"name": "r²SCAN+U (U = 1 eV on Cr and 2.7 eV on Mo)", "program": "dft", "known_error": "On oxides and halides with a U in our tests, it told rightly whether a magnet has a net moment or is an antiferromagnet in 158 of 184, missed measured ordered moments by 0.3 μB on average, and gave an order to 10 of 11 that really have none. Its competing phases and elements may have used any of our builds. Put on one zero, their energies agreed within 0.13 meV per atom in nine of ten, but about one magnetic run in fifty ended in another state."}, "notes": ["The moments are spins alone, and a site's is that within a sphere whose radius is about 0.4 of its atom's shortest bond. That holds only a third to three quarters of a 4d or 5d ion's spin.", "A label such as O2 counts that element's sites, in the structure's order.", "The gap in r²SCAN+U may be too narrow, but a U on Mo or W can also open a gap in a crystal that is really a metal."], "caution": "Some of these results are doubtful; see the notes after them.", "structure": {"cell": {"a": 5.043, "b": 8.856, "c": 5.06, "beta": 108.49}, "sites": [["Li", "2a", 0, 0, 0], ["Li", "2a", 0, 0.3155, 0], ["Li", "2a", 0, 0.6324, 0], ["Li", "2b", 0, 0.1452, 0.5], ["Cr", "2b", 0, 0.4887, 0.5], ["Mo", "2b", 0, 0.8156, 0.5], ["O", "4c", 0.2287, 0.651, 0.737], ["O", "4c", 0.2422, 0.8274, 0.2772], ["O", "4c", 0.2479, 0.4769, 0.2665]], "relaxed_in": "r²SCAN+U (U = 1 eV on Cr and 2.7 eV on Mo)", "starting_structure": "a calculated one from the Open Quantum Materials Database"}, "values": {"magnetic_order": "antiferromagnetic", "kind_of_order_is_decided_in_this_method": true, "net_moment_μB_per_formula_unit": 0.0, "site_moments_μB": {"Cr": [2.39, -2.39], "Mo": [0.51, -0.51], "O2": [0.03, -0.03]}, "list_of_orders": [{"order": "spins opposed in 2/3 of the Cr–Mo pairs at 2.94 Å and half of the Cr–Cr pairs at 5.04 Å", "energy_meV_per_magnetic_atom": -6.9}, {"order": "spins opposed in 2/3 of the Cr–Mo pairs at 2.94 Å and none of the Cr–Cr pairs at 5.04 Å", "energy_meV_per_magnetic_atom": -6.2}, {"order": "the ground state's order (spins opposed in all of the Cr–Mo pairs at 2.94 Å and half of the Cr–Cr pairs at 5.04 Å)", "energy_meV_per_magnetic_atom": -6.0}, {"order": "Cr opposed to Mo (spins opposed in all of the Cr–Mo pairs at 2.94 Å and none of the Cr–Cr pairs at 5.04 Å)", "energy_meV_per_magnetic_atom": -5.0}, {"order": "parallel spins", "energy_meV_per_magnetic_atom": 0}]}, "ground_state": {"method": "r²SCAN+U", "program": "dft", "energy_above_hull_meV_per_atom": 21}, "notes_on_the_results": {"notes": ["By their coarse meshes of k-points, the list's energies can be several meV off.", "Spins are opposed in all of the Cr–Mo pairs at 2.89 Å and in all at 2.95 Å.", "This is the lowest state found from 13 collinear starts. The list's distances and energies, per Cr or Mo atom, are from rougher runs with fewer k-points, on the structure relaxed from parallel spins. With the two compared states relaxed and with the full k-points, this state lies 14.6 meV per Cr or Mo atom below parallel spins. The order that is lowest in the list has no final run to set against this one, so the pattern of the opposed spins is in doubt. The list leaves out further states, from −3.5 up.", "The electrons with a U may settle in several states, and this is the lowest that a search found in this cell."]}}